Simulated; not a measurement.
{"formula": "Cs2MnSnTe4", "space_group": "Fddd", "property": "Bader charges", "method": {"name": "r²SCAN+rVV10, with Bader's analysis of the density", "program": "our DFT code", "known_error": "In our tests on over 100 crystals, our DFT code's and VASP's mean charges of an element differed by 0.01 e in the median, and by about 0.3 e at most, in perchlorates, where our DFT code's match a calculation with all the electrons."}, "notes": ["A Bader charge is not an oxidation state: in a salt it's usually smaller, and in an alloy it also counts how the atoms share the space.", "Our own script averages the atoms' charges, and gives any maximum of the density on a bond between two like atoms of a non-metal or metalloid to those atoms.", "The values leave out spin–orbit coupling.", "The remaining notes are on the crystal's structure and ground state.", "Without a U, the gap in r²SCAN+rVV10 of a compound with moments on an open d shell can be several times too narrow.", "r²SCAN+rVV10 can choose the wrong magnetic order, or give one to a crystal that really has none."], "values": {"mean_charges_e": {"Cs": 0.79, "Mn": 0.93, "Sn": 0.74, "Te": -0.81}, "mean_basin_volumes_Å3": {"Cs": 41.4, "Mn": 17.0, "Sn": 24.6, "Te": 50.9}}, "structure": {"origin_choice": 2, "cell": {"a": 6.768, "b": 14.936, "c": 25.973}, "sites": [["Cs", "16g", 0.125, 0.125, 0.4403], ["Mn", "8a", 0.125, 0.125, 0.125], ["Sn", "8b", 0.125, 0.125, 0.625], ["Te", "32h", 0.1241, 0.2751, 0.9363]], "relaxed_in": "r²SCAN+rVV10", "starting_structure": "a measured one from the Crystallography Open Database"}, "ground_state": {"method": "r²SCAN+rVV10", "program": "our DFT code", "energy_above_hull_meV_per_atom": 4, "magnetic_order": "antiferromagnetic"}, "run_times": {"this_property": ["Our DFT code, r²SCAN+rVV10 single point with Bader charges (32 atoms, 48 k-points, spin-polarised): 3.1 min on 16 vCPUs (AMD EPYC)."]}}